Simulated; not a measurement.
{"step": "Co(acac)2* → Co(acac)* + acac*", "covered_by": "H*, 12 in the cell, or 8.1 a nm²", "abbreviations": {"acac": "acetylacetonate, C5H7O2"}, "face": "CoSi₂(111)", "about": "Part of a network of reactions for the thermal atomic layer deposition of CoSi2 on itself. The slab was cut from the crystal at rev-vdW-DF2's lattice (a = 5.349 Å), and is 10.7 Å thick, with its lowest 50% of atoms held and Si outermost. In rev-vdW-DF2 it had the lowest surface energy of 18 endings of 9 low-index faces that aren't polar, each in its smallest cell, at chemical potentials midway between those of the film's equilibria with its two neighbouring solids. In rev-vdW-DF2's tests of this slab with Cl, CO and an adatom, a finer k-mesh than the energies' moved an energy of adsorption by up to 0.02 eV (1.6%), a wider cell (where the site was the same) by 0.01 eV (1.2%), and more held layers by 0.09 eV (7.5%), where the percentages are of those energies' mean size.", "method": "Plane-wave PAW DFT in our DFT code. rev-vdW-DF2 made the structures and vibrations, from starts that learned potentials proposed, and r²SCAN+rVV10, optB88-vdW and RPBE are single points on those structures. optB88-vdW is close kin to rev-vdW-DF2, so their agreement shows little. RPBE has no dispersion, so it binds large fragments too weakly, to the slab and to each other. A star marks what is adsorbed. Energies are electronic, with no zero-point energy unless they say so. PET-MAD ran with D3 dispersion. The slab is Co48Si96, with its lowest 72 atoms held, in a cell of 1.49 nm² by 30 Å, with a dipole correction. Its k-mesh is 2×2 shifted for structures and 3×3 shifted for energies, which are extrapolated from a Gaussian smearing of 0.2 eV. Each energy had a search for lower electronic states. rev-vdW-DF2's also tested for a magnet, and the other methods have spin only where it found one. In a bond or a structure the slab's atoms are marked (s) and the layer's (l), and z is from the slab's highest atom under the layer alone. Atoms count as bonded within 1.22 times the sum of their covalent radii plus 0.1 Å, and hollows of different stacking aren't told apart. Wavenumbers are with the slab held still, so by the reduced mass the stretch of a bond to one of its atoms is too low, by up to about half where that atom is much the lighter. The layer is held still too, so the stretch of a heavy atom's bond to one of its light atoms can be several times too low. The layer's copies are spectators, and whatever the equation names is added to them. Every structure has that same count, which stay whole on the slab but are arranged anew, and its energy is taken against the layer alone, as its own search arranged it, which needn't be the lowest way. What is added can squeeze the spectators into the rest of a small cell, which can cost more than on a wide face at this coverage. Only a metal atom that is added, bare or in a complex, may bond to spectators, and not if one of its ligands is their like. Any other bond to one counts as another species, and so as another step. Whether such a layer would form, or last at a process's temperature, isn't tested here. Each reactant and product is at its lowest found, in a cell of its own with the whole layer. But Co(acac)2* was sought by landing the free molecule, so a lower form may lie behind a barrier. A path may pass through such a form, and the values still count from the given one.", "the_layer_alone_in_rev-vdW-DF2": {"copies_by_their_bonds": {"H to 1 Co and 1 Si": 12}}, "search": "The learned potential PET-MAD began 32 scans, tried tops in 144 further arrangements of the spectators, and refined the lowest. DFT tried 3 of its lowest paths, and a lower one may exist. Moves between sites, of the spectators too, are taken to be faster than the step.", "known_errors": ["Against 15 barriers of small molecules on Ru, Rh, Ir and NiAl, derived from measurements (three are those of functionals that match molecular beams, one of them RPBE), the mean absolute error was 0.41 eV (46% of the mean size) in rev-vdW-DF2, 0.50 (55%) in r²SCAN+rVV10, 0.35 (39%) in optB88-vdW and 0.16 (18%) in RPBE. On average rev-vdW-DF2 put the 7 from the gas 0.56 eV (77%) too low, the 5 splittings on the surface 0.29 eV (31%) too low and the 3 recombinations 0.28 eV (22%) too high. In rev-vdW-DF2, 29 differences between them of over 0.2 eV (0.87 on average) were 58% off, and 86% had the right sign. So rev-vdW-DF2 missed our pass mark (0.2 eV and 25%, with differences under 50% off and 85% right in sign). RPBE met it. Trends between faces are barely tested. No measured case had a halogen, a precursor or a large ligand, or was on Mo or a silicide.", "In all 26 whole reactions that were checked against tabulated enthalpies (of metal halides, carbonyls and RuO₄), all four methods put the way from the gaseous precursor to the film too far uphill, by a mean 1.6 to 1.9 eV a molecule (47% to 57% of the mean size). Their spread doesn't show this error, and how it's shared among the steps is unknown.", "That check is of clean faces. Among spectators only two values were checked, water's binding among O on Ru and CO's barrier to burning among O on Rh (with 0.44 of a layer, against the measured 0.5), and the mean absolute error was 0.18 eV (20% of the mean size) in rev-vdW-DF2, 0.33 (37%) in r²SCAN+rVV10, 0.18 (21%) in optB88-vdW and 0.27 (30%) in RPBE. These are too few for a pass.", "A lower arrangement may exist. A fragment that is no step's reactant has seldom had such a start.", "Of 161 random states and tops on covered faces, a search twice as long from another seed found one lower by over 0.1 eV for 29 (18%), by 1.12 eV at most, and only a higher one for 25. It found one for 1 of the 2 that had none.", "In 14 random cases with no spin in the narrower cells, VASP's r²SCAN+rVV10 gave the saddles' heights over their two ends within 0.008 eV of this program's on average (1.0% of their mean size), and 0.04 eV at worst."], "outcome": "The top is a saddle that was converged on DFT's forces, with a negative curvature along its mode. DFT relaxations from its two sides gave the structures before and after it. Those could stop at 0.05 eV/Å, so either may be a shelf and no true minimum. It's the highest point of a path of several stages, not all of which DFT followed.", "top_above_the_reactants_eV": {"covered": {"rev-vdW-DF2": 0.71, "r²SCAN+rVV10": 0.52, "optB88-vdW": 0.77, "RPBE": 0.47, "range": "0.30 eV, 49% of their mean size (0.25 eV without RPBE)"}, "clean": {"r²SCAN+rVV10": 0.54, "optB88-vdW": 0.65, "RPBE": 0.35}}, "top_above_the_free_molecule_eV": {"covered": {"r²SCAN+rVV10": -1.25, "optB88-vdW": -1.49, "RPBE": 1.2, "signs": "differ, but only by RPBE's"}, "clean": {"r²SCAN+rVV10": -1.63, "optB88-vdW": -1.34, "RPBE": 1.03}}, "rise_of_the_top_from_the_clean_face_eV": {"r²SCAN+rVV10": 0.39, "optB88-vdW": -0.15, "RPBE": 0.17, "signs": "differ"}, "entrance": "PET-MAD pressed the molecule through the layer onto the slab and lifted it off in several ways, and DFT relaxed only the highest point of the lowest one or two, with the height of its centre held and springs that keep its bonds from stretching far, which can raise it. A point whose layer then moved by over 0.8 Å is passed over, so the easiest way in may be lower. It lay 3.4 Å from the slab, and at -0.53 eV against the free molecule in rev-vdW-DF2. So no clear barrier over the gas was seen, but the potential may hide one further in.", "rates": {"about": "By transition-state theory, at kT/h over the highest in free energy of the top and the two sides, with no tunnelling, diffusion or count of equivalent paths. Where two fragments meet, a constant is per site, and is to be multiplied by both coverages. The adsorbate's atoms vibrate harmonically on a rigid slab, with imaginary modes and those under 50 cm⁻¹ raised to that, which understates the entropy of what is loosely bound. They leave out the layer's own vibrations and the entropy of its arrangements. The products apart have no energy here, so no rise to them is counted.", "°C": [200, 300, 400], "forward": {"rev-vdW-DF2_zero_point_change_to_the_top_eV": -0.06, "rev-vdW-DF2_prefactor_over_the_top_at_300_°C_per_s": "1.1e+14", "log10_rate_constant_per_s": {"rev-vdW-DF2": [7.0, 8.3, 9.2], "r²SCAN+rVV10": [9.0, 10.0, 10.6], "optB88-vdW": [6.4, 7.8, 8.8], "RPBE": [9.6, 10.4, 11.0], "range": [3.2, 2.6, 2.2], "range_without_RPBE": [2.6, 2.2, 1.8]}}, "from_the_gas": {"about": "Of an ideal gas that is trapped at every collision, and then either leaves or takes this step, on 15 sites a nm². It assumes a free way to where the path begins, which may be a ready hole in the layer, so the real chance may be orders of magnitude lower.", "collisions_per_site_and_s_at_10_Pa": [5000.0, 4600.0, 4200.0], "log10_chance_per_collision_if_the_way_in_is_free": {"rev-vdW-DF2": [0.0, 0.0, 0.0], "r²SCAN+rVV10": [0.0, 0.0, 0.0], "optB88-vdW": [0.0, 0.0, 0.0], "RPBE": [-19.5, -17.2, -15.6], "range": [19.5, 17.2, 15.6], "range_without_RPBE": [0.0, 0.0, 0.0]}}}, "in_rev-vdW-DF2": {"apart": {"Co(acac)2*": "Co to 1 Co and 2 Si; C to 1 Co; O to 1 Si; C to 1 Si (×2)"}, "along_the_path": {"before": {"eV_against_the_top_on_the_structures_mesh": -0.42, "parting_Co1–O7_Å": 1.91, "bonded": "Co to 2 Co and 3 Si; O to 1 Si (×2); C to 1 Si; C to 1 Co"}, "top": {"eV_against_the_top_on_the_structures_mesh": 0.0, "parting_Co1–O7_Å": 2.31, "bonded": "Co to 2 Co and 4 Si; O to 1 Si (×3); C to 1 Si; C to 1 Co"}, "after": {"eV_against_the_top_on_the_structures_mesh": -0.38, "parting_Co1–O7_Å": 2.96, "bonded": "Co to 3 Co and 4 Si; O to 1 Si (×3); C to 1 Si; C to 1 Co"}}, "at_the_top": {"bonds_to_the_slab_Å": {"Co1–Si(s)": [2.11, 2.5, 2.6, 2.76], "Co1–Co(s)": [2.52, 2.58], "O7–Si(s)": [2.21], "O15–Si(s)": [1.74], "C22–Si(s)": [2.01], "C24–Co(s)": [2.12], "O29–Si(s)": [1.77]}, "own_bonds_Å": {"C2–C6": 1.5, "C6–O7": 1.27, "C6–C8": 1.42, "C8–C10": 1.38, "C10–C11": 1.5, "C10–O15": 1.31, "C16–C20": 1.5, "Co1–O21": 1.94, "C20–O21": 1.27, "C20–C22": 1.45, "C22–C24": 1.55, "C24–C25": 1.53, "Co1–O29": 2.01, "C24–O29": 1.48}, "bader_charge_e": -2.22, "bader_charges_e": {"Co1": 0.31, "C2": -0.0, "C6": 0.81, "O7": -1.18, "C8": -0.04, "C10": 0.68, "C11": 0.02, "O15": -1.35, "C16": 0.01, "C20": 0.8, "O21": -1.1, "C22": -0.49, "C24": 0.21, "C25": 0.02, "O29": -1.22}, "work_function_eV": {"the_layer_alone": 4.3, "with_it": 3.52}, "moment_of_the_cell_μB": 0.76, "wavenumbers_cm-1": "116i 52 58 60 73 81 102 104 116 118 126 133 139 148 177 209 216 221 252 267 275 296 308 346 357 369 424 454 471 483 523 537 574 609 615 630 684 711 788 841 921 922 932 956 976 995 1000 1004 1013 1014 1016 1038 1089 1169 1178 1239 1321 1333 1341 1343 1348 1350 1404 1407 1411 1414 1417 1418 1423 1429 1471 1508 1543 2893 2925 2931 2932 2957 2970 2987 2987 2994 2999 3043 3046 3046 3101", "to_the_nearest_spectators_Å": ["H5–H(l) 2.27", "H12–H(l) 2.39", "H23–H(l) 2.45"], "structure_Å": "Co1 0.00 0.00 1.09; C2 -1.56 2.54 3.73; H3 -0.54 2.17 3.88; H4 -2.01 2.84 4.69; H5 -1.49 3.42 3.07; C6 -2.36 1.48 3.02; O7 -1.91 0.99 1.94; C8 -3.60 1.03 3.55; H9 -3.94 1.46 4.49; C10 -4.37 0.02 3.00; C11 -5.61 -0.49 3.68; H12 -6.47 -0.31 3.02; H13 -5.78 0.00 4.64; H14 -5.53 -1.58 3.82; O15 -4.09 -0.61 1.88; C16 2.97 0.15 3.97; H17 3.93 0.40 3.49; H18 3.16 -0.68 4.66; H19 2.60 1.03 4.52; C20 2.00 -0.25 2.90; O21 0.97 0.46 2.71; C22 2.31 -1.33 1.98; H23 3.25 -1.84 2.22; C24 1.25 -2.38 1.58; C25 1.33 -3.58 2.54; H26 2.34 -4.01 2.57; H27 1.06 -3.23 3.55; H28 0.63 -4.37 2.24; O29 -0.14 -1.90 1.75; Si(s) 0.41 -0.47 -1.33; Co(s) -1.79 -0.46 -0.71; Co(s) 1.42 1.43 -0.42; Si(s) -0.76 -2.29 0.14; Si(s) 2.55 -0.49 0.16; Si(s) -0.93 1.58 0.04; Si(s) -3.97 -0.43 0.15; Co(s) 1.44 -2.44 -0.52; H(l) -1.55 4.04 0.89; H(l) -7.29 1.51 1.70; H(l) 5.11 -0.99 0.89"}}, "notes": ["Each method takes the free molecule at its own lowest spin, with 1 unpaired electron in rev-vdW-DF2, but 3 in r²SCAN+rVV10. On the surface they all began from rev-vdW-DF2's spin, so one that favours another may bind it too weakly, by up to several tenths of an eV.", "In RPBE the reactant lies above the free molecule at this structure, so barriers and rates from that state mean little there."], "run_times": ["a search for a fragment's layers with the learned potential PET-MAD (179 atoms): 4,039 s on 16 vCPUs (Intel Xeon).", "anneals by molecular dynamics, and relaxations with a learned potential, and not DFT (156 atoms): 36 s on one shared H100.", "relaxations with a learned potential, and not DFT (156 atoms): 1 s on one shared H100.", "rev-vdW-DF2 relaxation of a slab in our DFT code, 4 runs (156 atoms): 91 to 229 s each on 16 vCPUs (AMD EPYC, Intel Xeon).", "rev-vdW-DF2 single point on a slab in our DFT code, with a search for lower electronic states, 3 runs (156 atoms): 85 to 749 s each on 16 vCPUs (AMD EPYC, Intel Xeon).", "a search for a fragment's poses with the learned potential PET-MAD (173 atoms): 4,195 s on 16 vCPUs (AMD EPYC).", "a search for a step's saddles with the learned potential PET-MAD, 2 runs (173 to 185 atoms): 6,501 to 8,255 s each on 16 vCPUs (AMD EPYC, Intel Xeon).", "a search for a fragment's poses among spectators with the learned potential PET-MAD (185 atoms): 2,854 s on 16 vCPUs (AMD EPYC).", "rev-vdW-DF2 search for a saddle and its ends in our DFT code, with the learned potential PET-MAD choosing the steps (185 atoms): 11,058 s on 16 vCPUs (Intel Xeon).", "r²SCAN+rVV10 single point on a slab in our DFT code, with a search for lower electronic states (156 atoms): 879 s on 16 vCPUs (Intel Xeon).", "optB88-vdW single point on a slab in our DFT code, with a search for lower electronic states (156 atoms): 81 s on 16 vCPUs (AMD EPYC).", "RPBE single point on a slab in our DFT code, with a search for lower electronic states (156 atoms): 118 s on 16 vCPUs (Intel Xeon).", "rev-vdW-DF2 single point on a slab in our DFT code, with a search for lower electronic states (185 atoms): 483 s on 32 vCPUs (AMD EPYC).", "r²SCAN+rVV10 single point on a slab in our DFT code, with a search for lower electronic states (185 atoms): 431 s on 32 vCPUs (AMD EPYC).", "optB88-vdW single point on a slab in our DFT code, with a search for lower electronic states (185 atoms): 390 s on 32 vCPUs (AMD EPYC).", "RPBE single point on a slab in our DFT code, with a search for lower electronic states (185 atoms): 316 s on 32 vCPUs (AMD EPYC).", "rev-vdW-DF2 force constants of an adsorbate by finite differences in our DFT code, 5 runs (185 atoms): 1,493 to 6,572 s each on 16 vCPUs (AMD EPYC, Intel Xeon)."]}